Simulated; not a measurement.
{"formula": "Na5Nd4Si4O16F", "space_group": "I-4", "property": "dielectric response", "method": {"name": "r²SCAN perturbation theory, at 0 K", "program": "our DFT code", "known_error": "In our tests against measurements, in r²SCAN, electronic permittivities of main-group and closed-shell compounds were typically 4% too high (65 crystals), and static ones under 20 were 4% off (85, mostly measured at room temperature); in oxides with 4f in the core, three electronic ones were within 7% and four static ones under 30 were 1 to 22% off."}, "notes": ["The indices and the reflectance, at normal incidence, hold well below the gap and above the vibrations, and the polarisability is by Clausius and Mossotti's relation. A single permittivity is a mean over directions, and the single index and the reflectance follow from the mean electronic permittivity. The principal indices are listed lowest first, and the birefringence is their spread.", "Tensors have x along a and y in the plane of a and b, and a Born tensor is that of the atom at its site's listed position, with a row for each direction of the field. An element's sites are numbered in the structure's order.", "The listed frequencies are harmonic, at Γ and transverse, with each degenerate set given once. Stability away from Γ wasn't calculated.", "The static permittivity is for a cell that keeps its shape, so it leaves out any part from a piezoelectric strain.", "The remaining notes are on the crystal's structure and ground state.", "Nd is calculated as trivalent, with its 4f electrons held in the core, so their moment and levels are left out. Its PAW file is pslibrary's, regenerated with an added f projector that was set by agreement with VASP.", "The gap in r²SCAN is usually too narrow, but the 4f levels that are left out, above all Pr's and Tb's, can really lie inside a wide gap, and make the real one narrower still."], "values": {"static_permittivity": 12.3, "electronic_permittivity": 3.0, "ionic_permittivity": 9.29, "refractive_index": 1.73, "principal_refractive_indices": [1.729, 1.729, 1.74], "birefringence": 0.011, "reflectance_below_the_gap": 0.072, "electronic_polarisability_Å3_per_formula_unit": 37.2, "static_permittivity_tensor": [[10.3, 0, 0], [0, 10.3, 0], [0, 0, 16.3]], "electronic_permittivity_tensor": [[2.99, 0, 0], [0, 2.99, 0], [0, 0, 3.03]], "born_charges_e": [{"site": "Na1", "mean": 1.14, "tensor": [[1.13, 0.01, 0], [-0.01, 1.13, 0], [0, 0, 1.15]]}, {"site": "Na2", "mean": 1.15, "tensor": [[1.18, 0.06, 0], [0.08, 1.19, 0], [-0.01, 0.01, 1.07]]}, {"site": "Nd", "mean": 3.79, "tensor": [[4.19, -0.17, -0.16], [-0.16, 3.52, 0.01], [-0.08, -0.07, 3.67]]}, {"site": "Si", "mean": 2.91, "tensor": [[2.73, 0.45, -0.01], [0.4, 2.62, 0.1], [-0.11, -0.06, 3.37]]}, {"site": "O1", "mean": -2.04, "tensor": [[-2.33, -0.04, -0.57], [-0.06, -1.31, -0.44], [-0.54, -0.41, -2.46]]}, {"site": "O2", "mean": -2.0, "tensor": [[-2.2, -0.16, 0.4], [-0.1, -1.35, 0.42], [0.42, 0.49, -2.46]]}, {"site": "O3", "mean": -1.79, "tensor": [[-1.9, -0.19, 0], [-0.14, -2.11, -0.11], [0.02, -0.12, -1.34]]}, {"site": "O4", "mean": -1.95, "tensor": [[-1.87, 0.28, 0.32], [0.21, -2.07, 0.02], [0.33, 0, -1.92]]}, {"site": "F", "mean": -1.41, "tensor": [[-1.67, -0.04, 0], [0.04, -1.67, 0], [0, 0, -0.9]]}], "infrared_active_frequencies_cm-1": [61, 77, 100, 103, 117, 118, 122, 140, 148, 151, 161, 161, 176, 188, 192, 203, 213, 225, 226, 226, 245, 266, 277, 293, 298, 316, 377, 388, 403, 429, 496, 501, 515, 529, 555, 555, 840, 846, 887, 891, 926, 927, 950, 960], "permittivity_that_each_adds": [1.29, 0.03, 0.91, 0.01, 0.05, 0.12, 0.08, 0.8, 0.04, 0.47, 0.07, 0.0, 0.59, 1.25, 0.06, 0.2, 0.82, 0.07, 0.26, 0.19, 0.19, 0.1, 0.4, 0.19, 0.22, 0.01, 0.0, 0.0, 0.0, 0.0, 0.01, 0.27, 0.05, 0.03, 0.01, 0.01, 0.0, 0.05, 0.12, 0.0, 0.0, 0.21, 0.1, 0.0], "other_optical_frequencies_cm-1": [95, 103, 115, 141, 154, 165, 178, 195, 214, 234, 250, 312, 384, 404, 502, 512, 533, 835, 892, 923, 960], "highest_polar_longitudinal_frequency_cm-1": 1031}, "structure": {"cell": {"a": 11.922, "c": 5.483}, "sites": [["Na", "2a", 0, 0, 0], ["Na", "8g", 0.0887, 0.3944, 0.4849], ["Nd", "8g", 0.1171, 0.8159, 0.4788], ["Si", "8g", 0.1016, 0.2476, 0.9905], ["O", "8g", 0.0362, 0.2155, 0.7396], ["O", "8g", 0.0464, 0.184, 0.2231], ["O", "8g", 0.106, 0.3835, 0.0293], ["O", "8g", 0.2021, 0.7697, 0.0532], ["F", "2b", 0, 0, 0.5]], "relaxed_in": "r²SCAN", "starting_structure": "a calculated one from the Materials Project"}, "ground_state": {"method": "r²SCAN", "program": "our DFT code", "energy_above_hull_meV_per_atom": 0, "magnetic_order_without_4f_moments": "none"}, "notes_on_the_results": {"notes": ["Of the 9.29 that the ions add to the mean permittivity, 1.29 comes from the vibration at 61 cm⁻¹ (kinetic energy 60% Na, 15% O and 13% Nd), 1.25 from that at 188 cm⁻¹ (67% O and 21% Nd) and 0.91 from that at 100 cm⁻¹ (58% Na, 26% O and 13% Nd). The polar vibrations' mean frequency, weighted by what each adds and taken over inverse squares, is 122 cm⁻¹.", "The lowest optical vibration's kinetic energy is 60% Na, 15% O and 13% Nd, and the highest one's 58% O and 41% Si."]}, "run_times": {"this_property": ["Our DFT code, r²SCAN DFPT Γ-point phonons, permittivity and Born charges with their ground state (30 atoms, 24 k-points): 16 min on 16 vCPUs (AMD EPYC)."]}}